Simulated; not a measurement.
{"formula": "LaRuIrGa2", "space_group": "I-4m2", "property": "Bader charges", "method": {"name": "r²SCAN, with Bader's analysis of the density", "program": "our DFT code", "known_error": "In our tests on over 100 crystals, our DFT code's and VASP's mean charges of an element differed by 0.01 e in the median, and by about 0.3 e at most, in perchlorates, where our DFT code's match a calculation with all the electrons."}, "notes": ["A Bader charge is not an oxidation state: in a salt it's usually smaller, and in an alloy it also counts how the atoms share the space.", "Our own script averages the atoms' charges, and gives any maximum of the density on a bond between two like atoms of a non-metal or metalloid to those atoms.", "Electrons between the atoms, as in an electride, count as an atom's unless the density has a maximum there.", "The values leave out spin–orbit coupling."], "structure": {"cell": {"a": 4.413, "c": 9.67}, "sites": [["La", "2a", 0, 0, 0], ["Ru", "2c", 0, 0.5, 0.25], ["Ir", "2d", 0, 0.5, 0.75], ["Ga", "4e", 0, 0, 0.3652]], "relaxed_in": "r²SCAN", "starting_structure": "a calculated one from the Alexandria database"}, "values": {"mean_charges_e": {"La": 1.63, "Ru": -0.67, "Ir": -1.2, "Ga": 0.12}, "mean_basin_volumes_Å3": {"La": 20.9, "Ru": 20.0, "Ir": 22.8, "Ga": 15.2}}, "ground_state": {"method": "r²SCAN", "program": "our DFT code", "energy_above_hull_meV_per_atom": 0, "magnetic_order": "none"}, "run_times": {"this_property": ["Our DFT code, r²SCAN single point with Bader charges (5 atoms, 972 k-points): 24 s on 4 vCPUs (AMD EPYC)."]}}